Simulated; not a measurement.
{"formula": "SnS", "space_group": "P-1", "property": "Mössbauer parameters", "of": {"nucleus": "119Sn"}, "method": {"name": "r²SCAN+rVV10", "program": "dft", "known_error": "In our tests its isomer shifts missed 27 measured ones by 0.12 mm/s on average, and its splittings were typically a quarter off, and too large for tin(II)."}, "notes": ["The parameters are for atoms at rest. Velocities are for the γ ray of 23.87 keV. The splitting has the sign of eQVzz, for the excited level's tabulated quadrupole moment Q of −132 mb (Stone, IAEA, INDC(NDS)-0833, 2021). A site's number counts its element's sites in the structure's order.", "The isomer shift is against CaSnO₃ or SnO₂, from the density at the nucleus by a straight line that is fitted to the measured shifts of 27 sites. How well it ranks similar crystals hasn't been tested.", "Spin–orbit coupling is left out, which can move the gradients at and beside Sn. In our tests it moved some heavy elements' by next to nothing, and Bi's in Bi₂Se₃ by over half."], "caution": "The crystal's structure or ground state is in some doubt; see the notes after the results.", "structure": {"cell": {"a": 5.819, "b": 5.918, "c": 6.058, "alpha": 77.24, "beta": 77.13, "gamma": 89.79}, "sites": [["Sn", "2i", 0.2207, 0.4695, 0.2477], ["Sn", "2i", 0.2765, 0.0718, 0.7425], ["S", "2i", 0.2009, 0.9203, 0.1925], ["S", "2i", 0.3005, 0.5074, 0.804]], "relaxed_in": "r²SCAN+rVV10", "starting_structure": "a calculated one from the Alexandria database"}, "values": {"sites": {"Sn1": {"isomer_shift_mm_per_s": 3.24, "quadrupole_splitting_mm_per_s": 1.38, "Vzz_1e21_V_per_m2": -16.3, "asymmetry": 0.37, "Vzz_axis": "at 36° to its shortest bond (to S)"}, "Sn2": {"isomer_shift_mm_per_s": 3.41, "quadrupole_splitting_mm_per_s": 1.19, "Vzz_1e21_V_per_m2": -14.3, "asymmetry": 0.21, "Vzz_axis": "at 28° to its shortest bond (to S)"}}, "mean_isomer_shift_mm_per_s": 3.33}, "ground_state": {"method": "r²SCAN+rVV10", "program": "dft", "energy_above_hull_meV_per_atom": 17, "magnetic_order": "none"}, "notes_on_the_results": {"notes": ["By Löwdin's projections, Sn1's valence shell holds 1.75 s and 1.78 p electrons, of which the p orbital along the axis of Vzz holds 0.71 electrons, and the two across it 0.54 each on average; Sn2's valence shell holds 1.80 s and 1.73 p electrons, of which the p orbital along the axis of Vzz holds 0.68 electrons, and the two across it 0.53 each on average. These counts move charge from anions to cations, so they compare only between sites with like neighbours, and to about 0.03 electron. In our tests an imbalance of under 0.2 electron followed the gradient poorly. In a few test crystals an s electron was worth about +3.6 mm/s of shift, and a p electron −0.4.", "The remaining notes are on the crystal's structure and ground state.", "The crystal lies 17 meV per atom above another structure of this formula, a measured one (COD 8104281) in space group Pnma.", "At its size, the gap in r²SCAN+rVV10 is typically 20 to 40% too narrow, by our tests, and can be under half the real one."]}, "run_times": {"this_property": ["r²SCAN+rVV10 single point with electric field gradients (8 atoms, 200 k-points): 8 s on 16 vCPUs (AMD EPYC).", "r²SCAN+rVV10 single point (8 atoms, 200 k-points): 10 s on 16 vCPUs (AMD EPYC).", "Together these used 4.8 vCPU-minutes."]}}